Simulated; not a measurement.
{"formula": "Ca2Ir4Ga3Sn", "space_group": "P-4m2", "property": "Mössbauer parameters", "of": {"nucleus": "193Ir"}, "method": {"name": "r²SCAN", "program": "dft", "known_error": "These runs use's own PAW data, which differ from the ground state's."}, "notes": ["Spin–orbit coupling is left out, which can move the gradients at and beside Ir and Sn. In our tests it moved some heavy elements' by next to nothing, and Bi's in Bi₂Se₃ by over half."], "values": {"sites": {"Ir1": {"isomer_shift_mm_per_s": -0.22, "quadrupole_splitting_mm_per_s": 3.9, "Vzz_1e21_V_per_m2": 25.3, "asymmetry": 0, "Vzz_axis": "along c"}, "Ir2": {"isomer_shift_mm_per_s": -0.22, "quadrupole_splitting_mm_per_s": 3.86, "Vzz_1e21_V_per_m2": 25.1, "asymmetry": 0, "Vzz_axis": "along c"}, "Ir3": {"isomer_shift_mm_per_s": 0.91, "quadrupole_splitting_mm_per_s": -1.54, "Vzz_1e21_V_per_m2": -9.54, "asymmetry": 0.53, "Vzz_axis": "along c (towards a neighbouring Ga)"}}, "mean_isomer_shift_mm_per_s": 0.35}, "structure": {"cell": {"a": 4.306, "c": 10.258}, "sites": [["Ca", "2g", 0, 0.5, 0.2268], ["Ir", "1a", 0, 0, 0], ["Ir", "1b", 0.5, 0.5, 0], ["Ir", "2g", 0, 0.5, 0.6381], ["Ga", "1c", 0.5, 0.5, 0.5], ["Ga", "2g", 0, 0.5, 0.8795], ["Sn", "1d", 0, 0, 0.5]], "relaxed_in": "r²SCAN", "starting_structure": "a calculated one from the Alexandria database"}, "ground_state": {"method": "r²SCAN", "program": "dft", "energy_above_hull_meV_per_atom": 28, "magnetic_order": "none"}, "notes_on_the_results": {"notes": ["The parameters are for atoms at rest. Velocities are for the γ ray of 73 keV. The splitting has the sign of eQVzz, for the ground level's tabulated quadrupole moment Q of +751 mb (Stone, IAEA, INDC(NDS)-0833, 2021). A site's number counts its element's sites in the structure's order.", "By Löwdin's projections in the DFT code, Ir1's d orbitals hold 8.18 electrons, and dxy + dx²−y² − (dxz + dyz)/2 − dz² is −0.21, with z along the axis of Vzz; Ir2's d orbitals hold 8.18 electrons, and dxy + dx²−y² − (dxz + dyz)/2 − dz² is −0.21, with z along the axis of Vzz; Ir3's d orbitals hold 8.28 electrons, and dxy + dx²−y² − (dxz + dyz)/2 − dz² is +0.05, with z along the axis of Vzz. These counts move charge from anions to cations, so they compare only between sites with like neighbours, and to about 0.03 electron. A positive imbalance makes Vzz more positive, but uneven p orbitals, which aren't counted, often outweigh it.", "The isomer shift is against Ir metal, from the density at the nucleus by a straight line that is fitted to the measured shifts of 7 sites. So few sites make the known error itself unsure, and five of them are complex ions, which we calculated in salts of our own choice."]}, "run_times": {"this_property": ["r²SCAN single point with electric field gradients (10 atoms, 2,048 k-points): 3.5 min on 4 vCPUs (Intel Xeon).", "r²SCAN single point with electric field gradients on a coarser k-mesh as a check (10 atoms, 968 k-points): 78 s on 4 vCPUs (Intel Xeon).", "r²SCAN single point (10 atoms, 486 k-points): 51 s on 4 vCPUs (AMD EPYC).", "Together these used 23 vCPU-minutes."]}}